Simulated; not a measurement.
{"formula": "As4Se3", "space_group": "R-3m", "property": "a calculation that gave no result", "of": {"calculation": "the study of a defect", "settings": {"put": "vacancy", "on": "As", "light": true}}, "method": {"name": "the study of a defect, for the crystal as relaxed in r²SCAN+rVV10", "program": "dft"}, "caution": "The crystal's structure or ground state is in some doubt; see the notes after the results.", "structure": {"cell": {"a": 3.752, "c": 39.502}, "sites": [["As", "6c", 0, 0, 0.1501], ["As", "6c", 0, 0, 0.2891], ["Se", "3a", 0, 0, 0], ["Se", "6c", 0, 0, 0.4146]], "relaxed_in": "r²SCAN+rVV10", "starting_structure": "a calculated one from the Alexandria database"}, "ground_state": {"method": "r²SCAN+rVV10", "program": "dft", "energy_above_hull_meV_per_atom": 34, "magnetic_order": "none"}, "notes_on_the_results": {"notes": ["The crystal has no gap in HSE06, so its defects have no levels.", "The remaining notes are on the crystal's structure and ground state.", "Another structure of this formula, one from the Materials Project in space group Pnma, made of separate As₄Se₃ molecules, lies 14 meV per atom below the crystal.", "The ground state's bands, in r²SCAN+rVV10, touch or overlap only slightly, and that functional can close a real gap."]}, "run_times": {"this_calculation": ["r²SCAN single point, 2 runs (7 atoms): 4 s (100 k-points) and 7 s (256 k-points) on 4 vCPUs (AMD EPYC).", "r²SCAN single point with band energies, 5 runs (7 atoms, 128 k-points): from 8 s (bands at 22 k-points) to 15 s (bands at 89 k-points) on 4 vCPUs (AMD EPYC), summing to 55 s.", "r²SCAN single point with band energies (7 atoms, 128 k-points, bands at 528 k-points): 10 s on 16 vCPUs (AMD EPYC).", "HSE06 single point with band energies, 5 runs (7 atoms, 98 k-points): from 94 s (bands at 6 k-points) to 2.5 min (bands at 11 k-points) on 16 vCPUs (AMD EPYC), summing to 11 min.", "Together these used 3.0 vCPU-hours."]}}